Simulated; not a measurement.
{"formula": "SrLu2F8", "space_group": "C2/m", "property": "effective masses", "method": {"name": "r²SCAN without spin–orbit coupling or phonons, as the bare bands' conductivity masses, averaged over each edge's carriers at 300 K", "program": "The DFT code and BoltzTraP2 26.3.1", "known_error": "We have no test on bands as narrow as its holes', whose masses depend strongly on the functional, and whose real carriers often hop as small polarons, while in our tests the electrons' masses of 12 semiconductors were 8% off HSE06's."}, "notes": ["A carrier's mass is the harmonic mean over directions.", "The distance to the next band is the least at one k-point, among the states within 0.1 eV of the edge.", "Spin–orbit coupling on its heavy atoms can change the masses markedly.", "r²SCAN puts lutetium's filled 4f level too high, so it may form the valence top here or mix into it, where a real crystal's doesn't.", "Coordinates of k are in the reciprocal axes of the conventional cell.", "The remaining notes are on the crystal's structure and ground state.", "r²SCAN puts Lu's filled 4f levels above fluorine's 2p band, so a fluoride's gap can be too narrow in r²SCAN. In our tests two Lu fluorides' gaps lay 1.2 to 1.3 eV under those with Y in place of Lu, against 0.2 to 0.3 in HSE06.", "The gap of a halide in r²SCAN is typically 25 to 35% too narrow, by our tests."], "values": {"electron_mass_mₑ": 0.66, "electron_masses_by_direction_mₑ": {"normal to the ab plane": 0.62, "along a": 0.67, "along b": 0.7}, "electron_density_of_states_mass_mₑ": 0.65, "effective_density_of_conduction_states_at_300_K_per_cm3": 1.3e+19, "conduction_bottom_at": "Γ", "distance_to_the_next_conduction_band_eV": 1.06, "hole_mass_mₑ": 6.7, "hole_masses_by_direction_mₑ": {"at 6° from [10−1]": 3.5, "along b": 9.2, "at 22° from the normal to the ab plane": 18}, "hole_density_of_states_mass_mₑ": 6.7, "effective_density_of_valence_states_at_300_K_per_cm3": 4.3e+20, "valence_top_at": "zone-boundary point k = (0, 1, 0)", "distance_to_the_next_valence_band_eV": 0.02}, "structure": {"cell": {"a": 6.796, "b": 10.099, "c": 4.153, "beta": 101.27}, "sites": [["Sr", "2a", 0, 0, 0], ["Lu", "4h", 0, 0.3224, 0.5], ["F", "4g", 0, 0.2509, 0], ["F", "4i", 0.3833, 0, 0.2103], ["F", "8j", 0.1888, 0.1363, 0.5709]], "relaxed_in": "r²SCAN", "starting_structure": "a calculated one, made by putting other elements into a structure from the Materials Project or the Crystallography Open Database and relaxing it with the learned potential PET-OMat"}, "ground_state": {"method": "r²SCAN", "program": "dft", "energy_above_hull_meV_per_atom": 10, "magnetic_order": "none"}, "run_times": {"this_property": ["r²SCAN single point with band energies (11 atoms, 80 k-points, bands at 109 k-points): 22 s on 4 vCPUs (AMD EPYC).", "r²SCAN single point with band energies, 4 runs (11 atoms, 80 k-points): from 8 s (bands at 148 k-points) to 12 s (bands at 320 k-points) on 16 vCPUs (AMD EPYC), summing to 42 s.", "BoltzTraP2, band interpolation and Boltzmann transport (11 atoms, 13 bands, 518 irreducible k-points): 15 s on 4 vCPUs (AMD EPYC).", "Together these used 14 vCPU-minutes."]}}